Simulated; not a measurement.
{"formula": "RbYS2", "space_group": "R-3m", "property": "point defect", "of": {"defect": "Y on Rb's site"}, "method": {"name": "r²SCAN+rVV10 supercell at one k-point, searched from several starting structures in PBEsol, corrected for its size, and set against HSE06's band edges", "program": "VASP 6.6.1, with our DFT code for the band edges and the permittivity, and pydefect 0.10.1 for the correction"}, "notes": ["Charges from +2 to 0 were calculated, in a supercell of 48 atoms whose images lie 11.4 Å apart. There, at one mean-value k-point, away from Γ, VASP relaxed nine defect structures with PBEsol, and then, with r²SCAN+rVV10, the best at each charge that the defect held. A relaxation stops, often at its first step in the second functional, once it is predicted to gain under 4 meV more in the first or 8 meV in the second, and that gain is counted. One that runs out of steps may have up to 50 meV left. The size correction (after Kumagai and Oba) uses a static permittivity of 7.2 to 12.4 by axis.", "Only the nearest neighbours are listed, so longer bonds may be left out. Where Y has a partly filled d shell, its levels are less sure, since r²SCAN misplaces such a shell. HSE06 often makes so wide a gap too narrow, by a few tenths of an eV or, in the widest, by over 2 eV, so levels may lie further from one edge or both than is given, and one just inside the true gap may be missed. The edges' error also passes into the formation energies of charged states, and of those with a shallow or localised carrier.", "The remaining notes are on the crystal's structure and ground state.", "The gap in r²SCAN+rVV10 is typically 20 to 30% too narrow, by our tests."], "caution": "Some of these results are doubtful; see the notes after them.", "values": {"host_band_gap_eV": 3.27, "stable_charges": [2, 1, 0], "further_charges_may_be_stable": true, "transition_levels": [{"charges": "+2/+1", "above_valence_band_eV": 2.59, "below_conduction_band_eV": 0.67}, {"charges": "+1/0", "above_valence_band_eV": null, "below_conduction_band_eV": null}], "formation_energy_with_fermi_level_at_valence_band_top_eV": {"+2": -3.66, "+1": -1.07, "0": null}, "formation_energy_with_fermi_level_in_mid_gap_eV": -0.4, "growth_for_these_energies": {"favours_the_defect": "most", "chemical_potentials_from_elements_at_0_K_eV": {"Y": -0.51, "Rb": 0.0}, "in_equilibrium_with": ["solid YS from the Materials Project"]}, "opposite_growth": {"chemical_potentials_from_elements_at_0_K_eV": {"Y": -5.79, "Rb": -1.48}, "in_equilibrium_with": ["solid Rb₂S₂ from the Materials Project"], "adds_to_formation_energy_eV": 3.81}, "unpaired_electrons": {"+2": 0, "+1": 1}, "capture_of_a_carrier": {"charge_before": 1, "captures": "hole", "zero_phonon_line_eV": 2.59, "relaxation_energy_eV": 0.46, "mean_phonon_energy_meV": 26, "huang_rhys_factor": 17.6, "classical_barrier_to_nonradiative_capture_eV": 2.46, "emission_peak_if_radiative_eV": 2.13, "emission_width_at_300_K_eV": 0.38}}, "structure": {"cell": {"a": 4.046, "c": 22.828}, "sites": [["Rb", "3a", 0, 0, 0], ["Y", "3b", 0, 0, 0.5], ["S", "6c", 0, 0, 0.2313]], "relaxed_in": "r²SCAN+rVV10", "starting_structure": "a measured one from the Crystallography Open Database"}, "ground_state": {"method": "r²SCAN+rVV10", "program": "our DFT code", "energy_above_hull_meV_per_atom": 0, "magnetic_order": "none"}, "notes_on_the_results": {"notes": ["Aligned by the mean electrostatic potential, HSE06's valence-band top lies 0.37 eV below r²SCAN+rVV10's, and its conduction-band bottom 0.24 eV above r²SCAN+rVV10's, whose gap is 2.66 eV with the supercell's settings. Unless it is said below, a deep level stays put while those edges move, so its depth changes by that edge's shift.", "At the level (+2/+1) the electron is localised on a single Y (one with 6 S neighbours), though it is at the point of spreading. Its energy is taken from the orbital that it fills, in the distorted cell with that orbital empty, since r²SCAN would spread it out, and moves with the conduction-band bottom from r²SCAN to HSE06. The level (+1/0) isn't given: a further electron may well be held like the one before it, but this method can't show how deeply. It isn't known whether the defect can turn negative.", "At a charge of +2, it has 6 S at 2.91 to 2.94 Å, where Rb had 6 S at 3.30 Å. At a charge of +1 the defect has the localised electron. 58% of its orbital is on one Y. The Y's 6 bonds to S, of 2.91 to 2.94 Å, lengthen by between 0.01 and 0.12 Å.", "At a charge of +1 the defect can capture a hole from the valence-band top, which frees 2.59 eV. The atoms then move, by 2.5 amu^½ Å in mass-weighted distance, and give 0.46 eV to phonons, so the emission peaks at 2.13 eV. Of that relaxation, 0.26 eV is the correction for the cell's size, mostly for the ions' polarisation beyond it. The motion and its forces are only those within the cell. By the forces that set off that motion, the phonons' mean energy is 26 meV, and so the Huang–Rhys factor is 18. That makes the band 0.26 eV wide at half its height in the cold, and 0.38 eV at 300 K. The two states' parabolas cross 2.5 eV up, which is the classical barrier to capture without light. Any error in HSE06's gap passes into these energies. Stiff modes rule the phonons' mean energy, so the Huang–Rhys factor is a lower bound. In our tests in GaN, this method's emission peaks were 0.15 to 0.9 eV too low.", "These further numbers aren't settled. A state at a charge of 0 isn't counted, since this method can't put a further, loosely held electron on the same footing as the trapped first one. If it is counted, then by r²SCAN+rVV10's own states, at +2, +1 and 0, without the trapped one, (+1/0) lies 0.05 eV inside the conduction band. A carrier in a wide orbital is counted from its band edge there, and moves with it from r²SCAN to HSE06. The energy of so spread an electron depends on the cell. At its one k-point, the perfect crystal's lowest empty level lies 0.26 eV above the conduction-band bottom.", "These numbers aren't settled, and are only for information. With the Fermi level at the valence-band top, the formation energy came out at 2.13 eV or less at a charge of 0. A bound isn't a run's energy, but that of the next charge with a weakly bound carrier added.", "With the Fermi level less than 1.83 eV above the valence-band top its energy is below zero, so it would form until it had pushed the Fermi level back."], "on_the_method": {"known_error": "This sort of defect wasn't checked systematically, but donors' levels deeper than 0.1 eV were 0.4 eV from measured ones on average, and anion vacancies' 0.6 eV; formation energies were 0.5 eV off for Schottky and Frenkel pairs, nearly all in halides, and a like calculation of neutral oxygen vacancies was 0.8 eV off."}}, "run_times": {"this_property": ["Our DFT code, r²SCAN single point, 2 runs (4 atoms): 4 s (100 k-points) and 6 s (392 k-points) on 4 vCPUs (AMD EPYC).", "Our DFT code, r²SCAN single point with band energies, 2 runs (4 atoms, 100 k-points): 4 s (bands at 8 k-points) and 6 s (bands at 68 k-points) on 4 vCPUs (AMD EPYC).", "Our DFT code, HSE06 single point (4 atoms, 100 k-points): 10 s on 16 vCPUs (AMD EPYC).", "Our DFT code, r²SCAN single point with band energies (4 atoms, 196 k-points, bands at 4 k-points): 5 s on 4 vCPUs (AMD EPYC).", "Our DFT code, r²SCAN DFPT Γ-point phonons, permittivity and Born charges with their ground state (4 atoms, 100 k-points, further k-points of its own for the field's response): 23 s on 4 vCPUs (AMD EPYC).", "pydefect, finite-size charge corrections, 12 runs: 2 to 3 s each on 4 vCPUs (AMD EPYC), summing to 26 s.", "Its runs, timed or not, include those on the perfect crystal, and any on an element, but not those behind its hull of competing phases."]}}